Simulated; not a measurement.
{"material": "amorphous Hf₄₁Zr₃₉Al₂₀ oxide", "nominal_atomic_percent": {"Al": 6.9, "Hf": 14.14, "O": 65.52, "Zr": 13.45}, "how_its_cells_were_made": "The learned potential PET-MAD-S 1.6 cooled 6 melts of about 100 atoms (starting temperature 3900 to 4400 K) at 85 to 280 K/ps, with its pressure corrected to DFT's, to 45% of their starting temperature, and then to 300 K in a few ps. VASP, in r²SCAN+rVV10 without spin, then relaxed each glass's atoms and volume at 0 K. Springs kept the hot anions from pairing. So fast a quench leaves more disorder than a real glass has, and the composition may really crystallise or unmix.", "cells": 6, "density": {"method": "The volume that VASP's r²SCAN+rVV10 gave after the learned potential's quench.", "known_error": "It was 4% from the measured density (root mean square) in 45 oxide glasses and dense films.", "g_per_cm3": 6.86}, "thermal_conductivity": {"method": "Calculated by the harmonic theory of Allen and Feldman, in r²SCAN+rVV10 without spin, by our plane-wave PAW DFT code. That relaxed each cell's atoms again at its volume, to 0.003 eV/Å, and found its force constants by perturbation theory, at 500 eV and Γ. They were interpolated to 4×4×4 wavevectors, with the long-ranged forces of the Born charges. A mode's diffusivity sums its couplings to the others by the heat flux, and we gave that sum's delta function a Gaussian's standard deviation of 1.2 to 1.3 meV, which is four spacings of the lower half of the modes. The modes have Bose–Einstein statistics, and the structure is frozen at every temperature. Anharmonicity, the long free paths of sound waves, any electrons' heat and a film's interfaces are left out.", "known_error": "It usually reads low, and it failed its check on films. For about 55 bulk oxide glasses at room temperature, it gave a median 0.8 of the measured value, and 0.65 to 1.1 for eight in ten. About a quarter of those were measured as diffusivities, which we multiplied by our own heat capacities. For 19 oxide and nitride films the median was 0.8 too, but that range was 0.5 to 1.6, and it predicted the changes between one laboratory's films no better than assuming none. In–Zn and In–Ga–Zn oxides read 0.45 to 0.75, and no oxide of Hf or Zr could be checked. Other temperatures are nearly unchecked, and the cold values can be much lower still, as Si₃N₄'s was at 100 K.", "numerical_tests": "In tests on three to fourteen oxide cells each, other k-points, a higher cutoff or HSE06 moved the value at 300 K by under 2%. Twice the atoms moved Al₂O₃'s by 2%, and SiO₂'s by −1 ± 8%. VASP's force constants, with our own sum, agreed within 3% in two cells.", "cautions": ["Some of these results are doubtful; see the notes after them."], "at_300_k_w_per_m_k": 0.914, "its_standard_error_over_the_cells": 0.01, "by_cell_at_300_k_w_per_m_k": {"1": 0.845, "2": 0.911, "3": 0.927, "4": 0.924, "5": 0.935, "6": 0.945}, "thermal_diffusivity_at_300_k_mm2_per_s": 0.36, "by_temperature_w_per_m_k": {"100 K": 0.418, "150 K": 0.599, "200 K": 0.738, "250 K": 0.841, "300 K": 0.914, "400 K": 1.01, "500 K": 1.06, "600 K": 1.09}, "notes_on_the_results": {"cautions": ["In cell 4, some interpolated modes away from Γ are imaginary, and are left out."]}}, "minimum_thermal_conductivity": {"method": "Cahill and Pohl's formula, for comparison, with the speeds of sound from Voigt's averages of VASP's r²SCAN+rVV10 elastic constants. For those a learned potential proposed how the ions follow a strain.", "known_error": "For about 75 oxides and nitrides, the value at 300 K was a median 1.0 times the measured one, and 0.7 to 1.6 for eight in ten. Such cells' Young's moduli average about a fifth under the measured ones, so the speeds are probably a tenth low.", "longitudinal_and_transverse_speeds_km_per_s": [5.22, 2.7], "at_300_k_w_per_m_k": 0.99, "at_high_temperature_w_per_m_k": 1.1}, "thermodynamics": {"method": "Our harmonic sums over the same r²SCAN+rVV10 modes of our DFT code, at constant volume.", "known_error": "They weren't checked against measurements. They leave out anharmonicity, expansion, the glass transition and the configurational entropy.", "heat_capacity_j_per_g_k": {"100 K": 0.141, "150 K": 0.221, "200 K": 0.285, "250 K": 0.334, "300 K": 0.37, "400 K": 0.417, "500 K": 0.443, "600 K": 0.459}, "vibrational_entropy_at_300_k_j_per_k_and_mole_of_atoms": 18.4, "zero_point_energy_mev_per_atom": 71.8}, "vibrations": {"method": "Our sums over the same harmonic r²SCAN+rVV10 modes and Allen–Feldman diffusivities of our DFT code, with the cells pooled. A participation ratio is 1 where all atoms share a mode's energy equally.", "known_error": "They weren't checked against measurements. In four cells of various glasses, VASP's wavenumbers agreed within about 5 cm⁻¹ (root mean square). So small a cell describes the lowest band poorly, and overstates a localised mode's participation ratio.", "columns": ["per cent of the modes", "their mean diffusivity in mm²/s", "per cent of the conductivity at 300 K", "their mean participation ratio at Γ", "per cent of the infrared intensity at Γ, by the Born charges of every cell"], "by_wavenumber_per_cm": {"0 to 50": [1.4, 0.956, 4.9, 0.16, 0.1], "50 to 100": [6.1, 0.539, 12.3, 0.21, 0.9], "100 to 150": [8.3, 0.432, 13.1, 0.25, 1.3], "150 to 200": [8.3, 0.381, 11.1, 0.33, 3.5], "200 to 250": [8.1, 0.34, 9.4, 0.39, 6.6], "250 to 300": [7.8, 0.321, 8.1, 0.39, 9.6], "300 to 350": [7.4, 0.306, 7.0, 0.41, 11.5], "350 to 400": [7.3, 0.31, 6.5, 0.4, 11.7], "400 to 450": [7.3, 0.324, 6.4, 0.38, 11.3], "450 to 500": [7.0, 0.32, 5.6, 0.37, 12.1], "500 to 550": [7.1, 0.293, 4.7, 0.34, 9.1], "550 to 600": [5.9, 0.289, 3.5, 0.32, 7.7], "600 to 650": [4.3, 0.281, 2.2, 0.32, 4.6], "650 to 700": [3.9, 0.293, 1.9, 0.28, 2.8], "700 to 750": [3.7, 0.283, 1.6, 0.26, 2.5], "750 to 800": [3.4, 0.247, 1.1, 0.19, 2.4], "800 to 850": [1.7, 0.169, 0.3, 0.09, 1.3], "850 to 900": [0.9, 0.069, 0.1, 0.05, 0.8], "900 to 950": [0.1, 0.007, 0.0, 0.04, 0.1], "1000 to 1050": [0.1, 0.037, 0.0, 0.02, 0.2]}}, "dielectric_response": {"method": "Perturbation theory in r²SCAN+rVV10 by our DFT code, on a shifted 2×2×2 mesh, with the ions' part from the harmonic modes at Γ. One soft mode can dominate that part in a cell, so these are medians over every cell.", "known_error": "These weren't themselves checked against measurements. In 356 oxide cells both constants were a median 2% above those of a method in VASP, whose static constant erred by about 25% against measured oxides. That one was 1.6 to 1.8 times too high for five of nine films with much La or Zr, and only 0.4 to 0.6 of the four highest measured constants, those of Nb₂O₅, SrTa₂O₆, LaLuO₃ and a bismuth borate.", "electronic_dielectric_constant": 4.26, "static_dielectric_constant": 20.1, "mean_born_charges_e": {"Al": 3.04, "Hf": 4.97, "O": -2.42, "Zr": 5.03}}, "notes_on_the_results": {"remarks": ["1 of the 6 melts showed Bragg peaks at first, and ended amorphous only when cooled again, faster."]}, "run_times": ["r²SCAN+rVV10 relaxation, perturbation theory with a field and Allen–Feldman sums in our DFT code, 6 runs (96 to 101 atoms): 628 to 756 s each on 16 vCPUs (AMD EPYC)."]}